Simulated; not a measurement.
{"guest": "O", "face": "Rh(211)", "about": "O on the face and between the atoms under it. That bears on whether it gathers at the face of a growing film of Rh, or is buried in it. The face was cut from the crystal with a = 3.81 Å. It has (111) terraces three atoms wide, between (100) steps. In r²SCAN+rVV10 a thinner clean slab has a lower magnetic state, which isn't used.", "coverage": "11 O atoms in the cell, or 15.5 on each nm². One goes under the face while the others stay on their sites.", "method": "Plane-wave PAW DFT in VASP 6.6.1, with its usual datasets at 450 eV. rev-vdW-DF2 made the structures, from the proposals of the learned potential PET-MAD. RPBE, BEEF-vdW and r²SCAN+rVV10 are single points on those, with all lengths scaled to each one's own lattice. The face is an ideal one, in a small cell with no other defect, and energies are electronic unless they say otherwise. The slab is Rh56, 10.0 Å thick with its lowest 16 atoms held, in a cell of 0.71 nm² by 23.6 Å. Its k-mesh is 3×3 for structures and 4×4 shifted for energies, which are extrapolated from a Gaussian smearing of 0.2 eV, and have a dipole correction. The slab's runs have no spin, and each state was tested for a magnet from one start in rev-vdW-DF2. Against rev-vdW-DF2's, lengths are +1.2% in RPBE, +1.2% in BEEF-vdW, -0.3% in r²SCAN+rVV10. A depth is measured from the surface that a ball of radius 4 Å traces as it rolls over the film's nuclei. An atom is on the face where that is negative, shallow down to 2.15 Å, and deep from there to 4.3 Å.", "search": "PET-MAD relaxed 64 layers on the lone atom's sites, and DFT 4 of them. The layer is the lowest whose atoms all stay apart and on the face. The atom that goes under is PET-MAD's most weakly bound, among those whose removal moves no other by over 0.9 Å, if there are any. PET-MAD relaxed 480 starts of that atom, on the face and under it, and found 103 minima that leave the other atoms on their sites. DFT relaxed the lowest few of each zone. A zone's state is the lowest that ended there. Any structure in which whole planes of the film had slid was set aside, even if lower, since these values are for the unfaulted film. PET-MAD then tried 96 bands between near minima, and 48 pushes of the atom. A top is the highest saddle that DFT converged on the lowest route that was found between two states, and was followed down on both sides. A route may begin at any site on the face whose depth is less than −0.8 Å, since moves along the face are taken to be easier. A lower state or route may exist, and a hop this near the face needn't have the bulk's barrier. Last, as a test, each buried state with a film atom over 0.6 Å off its clean site was shaken at random, by about 0.08 Å an atom, and relaxed again. One such shake can miss an unstable state.", "known_errors": ["Our check against measurements, mostly quoted ones, had only lone atoms in pure metals, with no halogen and only two on a lattice site. It added the interstitials' zero-point energies. For the deepest H's energy against the enthalpy of solution in the bulk, in 14 cases (H), rev-vdW-DF2 was off by a mean 0.11 eV (24% of their mean size), and by 21% in the changes between them, which met our mark. The first figure is 42% in RPBE, 52% in BEEF-vdW and 23% in r²SCAN+rVV10. For the face's state against the deepest, beside the enthalpy of segregation, in 15 cases (C, S, Si and H), rev-vdW-DF2 was off by a mean 0.29 eV (23% of their mean size), and by 56% in the changes between them, which missed our mark. The first figure is 25% in RPBE, 25% in BEEF-vdW and 30% in r²SCAN+rVV10. Those on a lattice site were off by 0.70 eV (50%) and 0.75 eV (79%), against measurements that we had marked beforehand as weak.", "For the barriers against measured ones, most of which are of diffusion in the bulk and were set beside the inner hop's, in 15 cases (C, H, N and O), rev-vdW-DF2 was off by a mean 0.24 eV (18% of their mean size), and by 34% in the changes between them, which missed our mark. The first figure is 17% in RPBE, 19% in BEEF-vdW and 19% in r²SCAN+rVV10.", "In random samples, the differences between a case's states and tops moved by a mean 0.01 eV (1% of their mean size) and at most 0.10 eV, in 174 cases, with two more k-points each way in rev-vdW-DF2. Lone atoms' formation energies then moved by a mean 0.01 eV (1% of their mean size) and at most 0.14 eV, in 171 cases. The Bader charges' grid wasn't tested.", "Our DFT code, a second code with its own datasets, differed on the energies between states and tops by a mean 0.02 eV (1% of their mean size) and at most 0.14 eV, in 122 cases, and in r²SCAN+rVV10 by a mean 0.02 eV (1% of their mean size) and at most 0.15 eV, in 122 cases. It didn't repeat the formation energies.", "On lattice sites, a larger slab moved those differences in rev-vdW-DF2 by a mean 0.11 eV (13% of their mean size) and at most 0.53 eV, in 18 cases, and the formation energies by a mean 0.09 eV (5% of their mean size) and at most 0.59 eV, in 20 cases.", "Between the atoms, a larger slab moved those differences in rev-vdW-DF2 by a mean 0.08 eV (4% of their mean size) and at most 0.37 eV, in 9 cases, and the formation energies by a mean 0.05 eV (4% of their mean size) and at most 0.20 eV, in 9 cases.", "With three times the starts, on the same potential, 1 of 119 states and 1 of 15 tops were new or over 0.05 eV lower."], "states": {"on the face": {"mean_formation_energy_eV": {"from": "H2O less H2, in the gas", "rev-vdW-DF2": 0.91, "RPBE": 1.31, "BEEF-vdW": 1.11, "r²SCAN+rVV10": 0.92, "range": "0.40 eV, 38% of their mean size", "signs": "agree"}, "in_rev-vdW-DF2": {"depth_Å": -0.83, "height_over_the_clean_face's_outermost_atoms_Å": -0.13, "nearest_neighbours_Å": {"Rh": [1.95, 1.96, 1.97]}, "nearest_other_guest_Å": 2.48, "bader_charge_e": -0.69, "largest_move_of_a_film_atom_Å": 0.54, "strain_energy_of_the_film_without_its_guests_on_the_structures_mesh_eV": 2.46, "wavenumbers_cm-1": "474 482 528", "it_and_its_neighbours_Å": "O 0.00 0.00 -0.13; Rh 0.48 1.36 -1.44; Rh 1.44 -1.26 -0.53; Rh -1.30 -0.76 -1.40; O -1.81 -2.07 -0.01; O -3.29 -0.86 1.68; O -2.56 3.77 0.87; O 3.54 -3.15 1.50; O -1.38 1.25 1.51; O 2.50 -0.35 0.85; O 4.18 1.70 0.86; O 0.83 -2.50 0.87; O 3.33 4.08 -0.13; O 0.99 2.60 0.27"}}, "shallow": {"energy_over_that_on_the_face_eV": {"rev-vdW-DF2": -0.03, "RPBE": -0.2, "BEEF-vdW": -0.39, "r²SCAN+rVV10": -0.24, "range": "0.36 eV, 167% of their mean size", "signs": "too near zero to tell"}, "in_rev-vdW-DF2": {"depth_Å": 0.78, "height_over_the_clean_face's_outermost_atoms_Å": -0.44, "nearest_neighbours_Å": {"Rh": [1.95, 1.98, 2.01]}, "nearest_other_guest_Å": 2.56, "bader_charge_e": -0.81, "largest_move_of_a_film_atom_Å": 2.1, "strain_energy_of_the_film_without_its_guests_on_the_structures_mesh_eV": 7.56, "wavenumbers_cm-1": "376 498 566", "it_and_its_neighbours_Å": "O 0.00 0.00 -0.44; Rh 0.56 0.13 -2.31; Rh -1.30 1.47 -0.22; Rh 1.55 0.69 0.65; O 2.43 -1.12 0.07; O 0.62 -0.22 2.13; O 1.78 4.33 0.85; O -1.35 -2.87 2.17; O 3.06 1.56 1.42; O -2.11 0.20 1.11; O 0.18 2.16 0.93; O -3.20 -2.08 0.64; O 0.80 -3.51 -0.07; O -2.76 2.88 0.06"}}, "deep": {"energy_over_that_on_the_face_eV": {"rev-vdW-DF2": 1.19, "RPBE": 1.16, "BEEF-vdW": 1.04, "r²SCAN+rVV10": 1.09, "range": "0.15 eV, 13% of their mean size", "signs": "agree"}, "in_rev-vdW-DF2": {"depth_Å": 3.02, "height_over_the_clean_face's_outermost_atoms_Å": -3.46, "nearest_neighbours_Å": {"Rh": [1.94, 1.94, 1.95, 1.95]}, "nearest_other_guest_Å": 4.06, "bader_charge_e": -0.8, "largest_move_of_a_film_atom_Å": 1.14, "strain_energy_of_the_film_without_its_guests_on_the_structures_mesh_eV": 4.85, "wavenumbers_cm-1": "538 544 587", "it_and_its_neighbours_Å": "O 0.00 0.00 -3.46; Rh -0.46 0.43 -1.63; Rh 1.48 -1.23 -3.69; Rh 0.52 1.50 -4.60; Rh -1.38 -0.81 -4.59; O 3.17 1.05 0.05; O 1.51 1.95 1.98; O -4.25 -1.82 0.90; O -0.08 -0.39 1.81; O 3.85 3.71 1.24; O -1.26 2.76 1.03; O 0.96 4.34 0.82; O -2.69 0.39 0.92; O 1.65 -1.41 -0.03; O -0.76 -2.99 0.29"}}}, "barriers": {"rates": "By transition-state theory for one atom, at kT/h over the highest in free energy of the top and the two states, with no tunnelling or count of equivalent paths. Only that atom vibrates, harmonically and as in rev-vdW-DF2, with modes under 50 cm⁻¹ raised to that. At a top it has the two modes across its own motion.", "°C": [200, 300, 400], "from the face to the shallow state": {"route": "PET-MAD's route has 12 saddles, of which DFT tried the highest 4.", "inward": {"no_single_barrier_or_rate": "On PET-MAD the route passes a minimum 0.7 eV under this state, at a depth of 0.1 Å, from which it has to climb 2.1 eV. If it is that deep, it would hold the atom, and the top's height wouldn't give the time that this way takes.", "top_over_this_state_eV": {"rev-vdW-DF2": 2.25, "RPBE": 2.23, "BEEF-vdW": 1.93, "r²SCAN+rVV10": 2.23, "range": "0.32 eV, 15% of their mean size"}}, "outward": {"barrier_eV": {"rev-vdW-DF2": 2.27, "RPBE": 2.43, "BEEF-vdW": 2.32, "r²SCAN+rVV10": 2.47, "range": "0.20 eV, 8% of their mean size"}, "rev-vdW-DF2_zero_point_change_to_the_top_eV": -0.03, "rev-vdW-DF2_prefactor_at_300_°C_per_s": "7.9e+12", "log10_rate_constant_per_s": {"rev-vdW-DF2": [-11.1, -6.9, -3.9], "RPBE": [-12.8, -8.3, -5.1], "BEEF-vdW": [-11.6, -7.3, -4.3], "r²SCAN+rVV10": [-13.2, -8.6, -5.4], "range": [2.1, 1.7, 1.5]}}, "top_in_rev-vdW-DF2": {"depth_Å": 2.35, "height_over_the_clean_face's_outermost_atoms_Å": -2.92, "nearest_neighbours_Å": {"Rh": [1.93, 1.97, 2.04, 2.15]}, "nearest_other_guest_Å": 3.52, "bader_charge_e": -0.83, "largest_move_of_a_film_atom_Å": 2.19, "strain_energy_of_the_film_without_its_guests_on_the_structures_mesh_eV": 7.6, "wavenumbers_cm-1": "410 606", "it_and_its_neighbours_Å": "O 0.00 0.00 -2.92; Rh -1.13 0.18 -1.37; Rh 1.00 -1.39 -3.89; Rh 0.10 1.21 -4.57; Rh 1.58 -0.15 -1.47; O 2.76 0.59 -0.08; O 0.45 1.12 1.63; O 3.77 -2.06 0.93; O -1.40 -0.98 2.35; O 3.20 3.18 0.44; O -1.77 2.62 0.97; O 0.57 3.95 0.73; O -3.34 0.56 1.09; O 0.86 -1.58 0.11; O -1.48 -3.59 0.47"}, "minima_on_its_two_sides_in_rev-vdW-DF2": {"outer": {"is": "with a further guest on another site", "depth_Å": 2.93, "eV_against_the_top_on_the_structures_mesh": -0.97}, "inner": {"is": "with a further guest on another site", "depth_Å": 0.72, "eV_against_the_top_on_the_structures_mesh": -1.96}}}, "from the shallow state to the deep state": {"route": "PET-MAD's route has 12 saddles, of which DFT tried the highest 4. DFT tried the tops of 3 routes.", "inward": {"barrier_eV": {"rev-vdW-DF2": 2.27, "RPBE": 2.45, "BEEF-vdW": 2.4, "r²SCAN+rVV10": 2.42, "range": "0.18 eV, 8% of their mean size"}, "rev-vdW-DF2_zero_point_change_to_the_top_eV": -0.05, "rev-vdW-DF2_prefactor_at_300_°C_per_s": "1.3e+13", "log10_rate_constant_per_s": {"rev-vdW-DF2": [-10.6, -6.4, -3.5], "RPBE": [-12.6, -8.1, -4.9], "BEEF-vdW": [-12.0, -7.6, -4.4], "r²SCAN+rVV10": [-12.2, -7.7, -4.6], "range": [2.0, 1.7, 1.4]}}, "outward": {"no_single_barrier_or_rate": "On PET-MAD the route passes a minimum 0.8 eV under this state, at a depth of 1.3 Å, from which it has to climb 1.1 eV. If it is that deep, it would hold the atom, and the top's height wouldn't give the time that this way takes.", "top_over_this_state_eV": {"rev-vdW-DF2": 1.05, "RPBE": 1.09, "BEEF-vdW": 0.97, "r²SCAN+rVV10": 1.09, "range": "0.12 eV, 11% of their mean size"}}, "top_in_rev-vdW-DF2": {"depth_Å": 2.39, "height_over_the_clean_face's_outermost_atoms_Å": -2.56, "nearest_neighbours_Å": {"Rh": [1.96, 2.09, 2.16, 2.18, 2.23]}, "nearest_other_guest_Å": 3.26, "bader_charge_e": -0.8, "largest_move_of_a_film_atom_Å": 1.8, "strain_energy_of_the_film_without_its_guests_on_the_structures_mesh_eV": 6.82, "wavenumbers_cm-1": "246 436", "it_and_its_neighbours_Å": "O 0.00 0.00 -2.56; Rh 0.16 1.41 -1.21; Rh -1.69 -1.18 -2.23; Rh 0.94 -1.69 -1.59; Rh -0.84 -0.17 -4.56; Rh 1.76 -0.55 -3.80; O 3.46 1.45 0.06; O 1.44 2.52 2.21; O -3.95 -1.31 0.90; O 0.09 -0.01 2.26; O -2.80 -4.44 0.47; O -1.04 3.38 0.99; O 2.98 -3.59 0.71; O -2.04 0.86 0.92; O 1.70 -0.86 0.08; O -0.71 -2.64 0.47"}, "minima_on_its_two_sides_in_rev-vdW-DF2": {"outer": {"is": "deep", "depth_Å": 2.38, "eV_against_the_top_on_the_structures_mesh": -0.04}, "inner": {"is": "deep", "depth_Å": 2.27, "eV_against_the_top_on_the_structures_mesh": -0.18}}}}, "doubts": ["Some of these results are doubtful; see the notes after them."], "notes_on_the_results": {"doubts": ["The shallow state has a whole plane of the film shifted sideways by 0.4 Å, so its energy may depend on the slab's size.", "The top before the shallow state has a whole plane of the film shifted sideways by 0.5 Å, so its energy may depend on the slab's size.", "The top before the deep state has a whole plane of the film shifted sideways by 0.4 Å, so its energy may depend on the slab's size.", "The top before the deep state isn't on PET-MAD's lowest route, which gave none in DFT, so it may be too high. The search hadn't ended after 85 DFT calculations.", "The top before the deep state may be too high, as another route couldn't be settled in DFT. The search hadn't ended after 103 DFT calculations.", "The top before the deep state is mainly a motion of other atoms than the one that goes in, so its prefactors are rough."]}, "run_times": ["rev-vdW-DF2 single points on a crystal at several volumes in VASP (1 atoms): 361 s on 16 vCPUs (AMD EPYC).", "RPBE single points on a crystal at several volumes in VASP (1 atoms): 28 s on 16 vCPUs (Intel Xeon).", "BEEF-vdW single points on a crystal at several volumes in VASP (1 atoms): 242 s on 16 vCPUs (Intel Xeon).", "r²SCAN+rVV10 single points on a crystal at several volumes in VASP (1 atoms): 82 s on 16 vCPUs (AMD EPYC).", "a search with the learned potential PET-MAD, 9 runs (56 to 67 atoms): 23 to 4,508 s each on 16 vCPUs (AMD EPYC, Intel Xeon).", "rev-vdW-DF2 relaxation of a slab in VASP, with the learned potential PET-MAD choosing the steps, 21 runs (56 to 67 atoms): 1,282 to 12,649 s each on 16 vCPUs (AMD EPYC).", "rev-vdW-DF2 single point on a slab in VASP, with Bader's charges by critic2, 9 runs (56 to 67 atoms): 820 to 1,917 s each on 16 vCPUs (AMD EPYC).", "RPBE, BEEF-vdW and r²SCAN+rVV10 single points on a slab in VASP, 6 runs (56 to 67 atoms): 3,254 to 7,192 s each on 16 vCPUs (AMD EPYC, Intel Xeon).", "rev-vdW-DF2 test for spin in VASP (56 atoms): 4,342 s on 16 vCPUs (AMD EPYC).", "rev-vdW-DF2 test for spin, force constants of a guest, and single point without it in VASP, 5 runs (67 atoms): 5,194 to 7,998 s each on 16 vCPUs (AMD EPYC, Intel Xeon).", "rev-vdW-DF2 search for a saddle in VASP, with the learned potential PET-MAD choosing the steps, 16 runs (67 atoms): 3,714 to 11,577 s each on 16 vCPUs (AMD EPYC, Intel Xeon).", "rev-vdW-DF2 band between two minima in VASP, with the learned potential PET-MAD choosing the steps, 3 runs (67 atoms): 12,877 to 29,019 s each on 32 vCPUs (AMD EPYC).", "rev-vdW-DF2 relaxations from a saddle's two sides in VASP, with the learned potential PET-MAD choosing the steps, 3 runs (67 atoms): 5,249 to 15,434 s each on 16 vCPUs (AMD EPYC, Intel Xeon).", "rev-vdW-DF2 relaxation of a molecule, and its single points in four functionals, in VASP, 2 runs (2 to 3 atoms): 132 to 209 s each on 16 vCPUs (AMD EPYC)."]}